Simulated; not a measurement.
{"formula": "C2H6N2O", "space_group": "P2_12_12_1", "property": "relaxed structure and formation energy", "method": {"name": "r²SCAN+rVV10", "program": "dft", "known_error": "On molecular and organic crystals with hydrogen in our tests, none with a Hubbard U, it put 14 formation energies 0.1 eV per atom below their measured enthalpies, and made volumes 5% too small, on average. Its competing phases and elements may have used any of our builds. Put on one zero, their energies agreed within 0.13 meV per atom in nine of ten, but about one magnetic run in fifty ended in another state."}, "notes": ["A learned potential took the relaxation's first steps, and DFT finished it. No distortion of lower symmetry was looked for, except any that an order of spins or orbitals brings, so the crystal may be unstable against one.", "The hull is built from a list of measured and predicted phases of these elements, in the same method. Most of those were relaxed by a learned potential and then loosely by DFT, which in a few left the potential's cell as it was.", "The formation energy leaves out zero-point energy, which matters with so much hydrogen, and in our tests those of compounds rich in N–H bonds lay 0.06 to 0.19 eV per atom below their measured enthalpies.", "The cohesive energy is relative to free atoms, and not to free molecules.", "An organic compound can lie far above the hull and still keep, since its bonds change only over high barriers.", "The groups are judged by their atoms' distances, and leave out bonds to metals.", "A label such as C1 counts that element's sites, in the structure's order.", "The formation energy is relative to graphite, H₂ molecules, O₂ molecules and N₂ molecules.", "In a crystal of molecules, the gap in r²SCAN+rVV10 was typically 35 to 45% narrower than by G₀W₀ in our tests."], "structure": {"cell": {"a": 4.953, "b": 7.721, "c": 9.24}, "sites": [["C", "4a", 0.0177, 0.0158, 0.3937], ["C", "4a", 0.2066, 0.6024, 0.0268], ["H", "4a", 0.0489, 0.663, 0.2849], ["H", "4a", 0.0492, 0.2592, 0.9276], ["H", "4a", 0.1003, 0.4438, 0.5688], ["H", "4a", 0.1972, 0.742, 0.0434], ["H", "4a", 0.1965, 0.5752, 0.9113], ["H", "4a", 0.2171, 0.0175, 0.1988], ["O", "4a", 0.1654, 0.1874, 0.8621], ["N", "4a", 0.0762, 0.0749, 0.2611], ["N", "4a", 0.1414, 0.8885, 0.458]], "relaxed_in": "r²SCAN+rVV10", "before_relaxation": {"source": "a measured one from the Crystallography Open Database", "space_group": "P2_12_12_1", "cell": {"a": 5.042, "b": 8.016, "c": 9.284}, "sites": [["C", "4a", 0.0175, 0.0132, 0.3928], ["C", "4a", 0.2054, 0.5974, 0.0305], ["H", "4a", 0.02, 0.65, 0.272], ["H", "4a", 0.072, 0.248, 0.92], ["H", "4a", 0.1263, 0.4328, 0.5764], ["H", "4a", 0.1812, 0.7186, 0.0352], ["H", "4a", 0.2077, 0.5617, 0.9296], ["H", "4a", 0.226, 0.026, 0.217], ["O", "4a", 0.1742, 0.1837, 0.8612], ["N", "4a", 0.0881, 0.0737, 0.2632], ["N", "4a", 0.1277, 0.8866, 0.4554]]}}, "values": {"formation_energy_eV_per_atom": -0.254, "energy_above_hull_meV_per_atom": 244, "cohesive_energy_eV_per_atom": 4.06, "band_gap_eV": 4.97, "gap_is_direct": false, "least_direct_gap_eV": 4.98, "density_g_per_cm3": 1.39, "volume_Å3_per_atom": 8.03, "magnetic_order": "none", "covalent_groups_of_non_metals_per_formula_unit": {"C2H6N2O": 1}, "dimensions_of_bonding": 0, "is_polar": false, "nearest_neighbours_Å": {"H–O": 1.0, "H–N": 1.01, "C–H": 1.09, "C–N": 1.3}, "neighbours": {"C1": "2 N at 1.30 and 1.34 Å (125° apart) and 1 C at 1.49 Å", "C2": "3 H at 1.09 Å and 1 C at 1.49 Å", "H1": "1 N at 1.01 Å, facing 1 O at 1.96 Å (N–H···O 171°)", "H2": "1 O at 1.00 Å, facing 1 N at 1.73 Å (O–H···N 178°)", "H3, H4 and H5": "1 C at 1.09 Å", "H6": "1 N at 1.01 Å, facing 1 N at 2.44 Å (N–H···N 126°)", "O": "1 H at 1.00 Å and 1 N at 1.43 Å", "N1": "2 H at 1.01 Å (119° apart) and 1 C at 1.34 Å", "N2": "1 C at 1.30 Å and 1 O at 1.43 Å (C–N–O 110°)"}, "lowest_mixture_of_other_formulas": [{"formula": "NH4CH2O2N", "space_group": "Ibam", "share_of_atoms": 0.5, "formation_energy_eV_per_atom": -0.731, "structure_is_from": "the Materials Project"}, {"formula": "NH3", "space_group": "P2_13", "share_of_atoms": 0.364, "formation_energy_eV_per_atom": -0.365, "structure_is_from": "the Materials Project"}, {"formula": "C", "share_of_atoms": 0.136}], "energy_above_that_mixture_meV_per_atom": 244}, "measured": ["Measured at 130 K: a = 5.042 Å, b = 8.016 Å and c = 9.284 Å (Olmstead and Sahbari, Acta Crystallographica C, 2003; COD 2013664). The relaxed volume is 5.8% smaller. In the measured cell, the relaxed fractional coordinates put every atom but H within 0.08 Å of its measured place, and every H within 0.22 Å. A measured place of H is often rough, above all where it was found with X-rays, which hardly see H and put it too near the atom that it is bonded to.", "Measured: volume 8.53 Å³/atom (130 K, diffraction)."], "notes_on_the_results": {"notes": ["Its volume ends 6% smaller than in the measured structure from which it began. The calculation leaves out thermal and zero-point expansion.", "The strongest bonds, judged by their lengths, form separate C₂H₆ON₂ groups, and the shortest contact between those is H–N at 1.73 Å. Between atoms other than H it is O–N at 2.73 Å.", "Another structure of this formula, in space group P2_1/c, made of separate C₂H₆ON₂ molecules whose atoms are bonded differently, lies 181 meV per atom below the crystal. That structure has a formation energy of −0.435 eV per atom and 7.7 Å³ per atom, and is listed with 44 atoms in its primitive cell. On its own mesh of k-points, that structure's gap is 5.6 eV in r²SCAN+rVV10.", "No moments survive from a start with parallel spins.", "The band gap is indirect, from a point near k = (0.28, 0, 0) to a point near k = (0, 0.31, 0). The least direct gap lies at a point near k = (0.39, 0, 0). Here k is in the reciprocal axes of the conventional cell."]}, "run_times": {"relaxation_and_ground_state": ["The learned potential PET-MAD, first guess at the structure, which DFT may not use (44 atoms): 17 s on 4 vCPUs (AMD EPYC).", "r²SCAN+rVV10 single point (44 atoms, 24 k-points, spin-polarised): 12 s on 16 vCPUs (Intel Xeon).", "r²SCAN+rVV10 relaxation, 2 runs (44 atoms): 14 s (108 k-points, 2 steps) and 57 s (24 k-points, 14 steps) on 16 vCPUs (Intel Xeon).", "r²SCAN+rVV10 single point with band energies, 2 runs (44 atoms, 45 k-points): 17 s (bands at 26 k-points) and 22 s (bands at 56 k-points) on 16 vCPUs (Intel Xeon).", "Together these used 34 vCPU-minutes."]}}